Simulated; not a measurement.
{"formula": "La3MnSe6", "space_group": "Cmc2_1", "property": "orbital make-up of the electronic states", "method": {"name": "r²SCAN+rVV10, with Löwdin's projections of the states", "program": "our DFT code", "known_error": "In our tests on 61 crystals, our DFT code and VASP agreed within 0.05 eV on a centre and 1 point on a share nine times in ten, but another choice of orbitals often changes a share by 10 to 60% of itself, and typically moves a centre by 0.1 eV, or by 0.3 for an early metal's d and 0.7 for a metal's p."}, "notes": ["Our DFT code projects the states on free atoms' orbitals, made orthogonal by Löwdin's method, and our own script averages over energy, so counts and shares are approximate.", "A shell's centre is the mean energy of the middle 80% of its filled states, over all its element's atoms, and its marks are the means around their 10% and 90% points. Its count includes its share of the bonds, so a formally empty shell has one too.", "Energies are from the Fermi level, and states are counted down to −12 eV, or −17 for La 5d and Se 4p. A shell may have gaps between its marks, so its centre is a mean and needn't be a level. Weight in a distant band can pull a mark far out, and the centre too.", "Densities of states are of both spins, and are converged to about 5%, except beside narrow peaks and in dips. Those at the Fermi level are averaged over about 0.1 eV, so beside a steep edge they take in its tail.", "The rest of the states lies in shells that aren't named, such as most elements' outer s, or in no orbital, as between the atoms. Most metals' empty p shells aren't projected on, so their neighbours' counts and shares take in part of that weight.", "The d shell of La is wide enough to take in part of the neighbours' states, so its weight in the filled states and at the Fermi level can be too high.", "The f shell of La is empty in the free atom, so its count is mixed in from other states, and its weight in the filled states and at the Fermi level depends much on the projection.", "These states are calculated without spin–orbit coupling, which would split Se 4p.", "The remaining notes are on the crystal's structure and ground state.", "Without a U, r²SCAN+rVV10 can turn an insulating sulfide or selenide with moments into a metal, as r²SCAN did GaV₄S₈ in our tests, though most such metals had no gap in HSE06 either.", "r²SCAN+rVV10 can give a metal moments that are too large, or that the real one lacks, and can choose the wrong order."], "values": {"filled_shells": {"La 5d": {"electrons_per_atom": 1.8, "centre_eV": null, "lower_mark_eV": null, "upper_mark_eV": -0.9}, "La 4f": {"electrons_per_atom": 0.2, "centre_eV": -1.27, "lower_mark_eV": -3.4, "upper_mark_eV": -0.4}, "Mn 3d": {"electrons_per_atom": 5.3, "centre_eV": -2.81, "lower_mark_eV": -3.7, "upper_mark_eV": -0.8}, "Se 4p": {"electrons_per_atom": 4.7, "centre_eV": -1.95, "lower_mark_eV": -3.5, "upper_mark_eV": -0.6}}, "states_at_the_fermi_level_per_eV_per_atom": 0.45, "mean_states_per_eV_per_atom_in_ranges_from_the_fermi_level": {"−1.5 to 0 eV": 0.89, "−0.3 to 0 eV": 0.38, "0 to 0.3 eV": 0.32, "0 to 1.5 eV": 0.066}, "shares_at_the_fermi_level_percent": {"Se 4p": 68, "Mn 3d": 18, "La 5d": 7, "La 4f": 3, "the rest": 4}, "states_at_the_fermi_level_per_eV_per_atom_of_its_element": {"La 5d": 0.1, "La 4f": 0.049, "Mn 3d": 0.82, "Se 4p": 0.51}}, "structure": {"cell": {"a": 11.627, "b": 14.097, "c": 7.106}, "sites": [["La", "4a", 0, 0.1037, 0], ["La", "8b", 0.1834, 0.4, 0.0846], ["Mn", "4a", 0, 0.3036, 0.6255], ["Se", "4a", 0, 0.2803, 0.2813], ["Se", "4a", 0, 0.4615, 0.7789], ["Se", "8b", 0.1606, 0.0276, 0.2935], ["Se", "8b", 0.1663, 0.24, 0.7916]], "relaxed_in": "r²SCAN+rVV10", "starting_structure": "a calculated one from the Alexandria database"}, "ground_state": {"method": "r²SCAN+rVV10", "program": "our DFT code", "energy_above_hull_meV_per_atom": 112, "magnetic_order": "ferromagnetic"}, "notes_on_the_results": {"notes": ["Part of La 5d lies far down, among the s bands, which pull its lower mark down to −11.1 eV, and can pull its centre too, which comes out at −3.00 eV, so neither is given as a value.", "Within 1.5 eV of the Fermi level the density of states, per eV and atom and averaged over about 0.1 eV, is highest (1.28) at the lower end of that range. Within 1.5 eV of the Fermi level it is lowest (0.000) at +1.10 eV."]}, "run_times": {"this_property": ["Our DFT code, r²SCAN+rVV10 single point with density of states (20 atoms, 80 k-points, 640-point k-mesh for the density of states, spin-polarised): 9.4 min on 16 vCPUs (AMD EPYC)."]}}